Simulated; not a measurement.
{"formula": "BaCd2As2", "space_group": "P-3m1", "property": "large polarons", "method": {"name": "r²SCAN+rVV10, by Fröhlich's model and Feynman's solution of it, from the band masses, the Born charges and the vibrations at Γ, with the response to a field in r²SCAN", "program": "dft", "known_error": "In our tests on six simple semiconductors and halides, the electrons' coupling lay within 20% of the value that follows from measurements in five (listed by Devreese, arXiv:cond-mat/0004497) and was half of it in CuCl (whose measured phonon we took from memory), and holes, edges of d or f bands and compounds of Pb, Bi or Po weren't tested."}, "notes": ["Spin–orbit coupling is left out. Where an edge is made of the levels of As, other than s levels, it can change that carrier's mass severalfold, and the other values change with the mass.", "Masses are in electron masses, at the polar phonons' energy from each band edge, and α is the Fröhlich coupling. The model leaves out short-range forces, which can trap a carrier whatever its α."], "caution": "Some of these results are doubtful; see the notes after them.", "structure": {"cell": {"a": 4.521, "c": 7.688}, "sites": [["Ba", "1a", 0, 0, 0], ["Cd", "2d", "1/3", "2/3", 0.3708], ["As", "2d", "1/3", "2/3", 0.7367]], "relaxed_in": "r²SCAN+rVV10", "starting_structure": "a calculated one from the Materials Project"}, "values": {"electron_frohlich_coupling": null, "electron_polaron_binding_meV": null, "electron_polaron_mass_m_e": null, "hole_frohlich_coupling": 0.482, "hole_polaron_binding_meV": 11, "hole_polaron_mass_m_e": 0.32, "mean_longitudinal_polar_phonon_meV": 23}, "ground_state": {"method": "r²SCAN+rVV10", "program": "dft", "energy_above_hull_meV_per_atom": 0, "magnetic_order": "none"}, "notes_on_the_results": {"notes": ["ε∞ is 11.73 and ε₀ is 20.2, and 1/ε∞ − 1/ε₀, as a mean over directions, is 0.0359. The longitudinal polar modes that screen most lie between 19 and 24 meV.", "Electrons, at Γ: the conductivity mass is 0.087, and α uses ⟨√m⟩² = 0.096. Summed over the polar modes, α is 0.28, and with a mean phonon of 22 meV the length √(ħ/2mω) is 42.1 Å. The polaron is bound by 6.4 meV, and its mass is 0.092. By direction and band, the masses run from about 0.068 to 0.26 or more, so one mass stands for them only roughly. None of these numbers for the electrons counts as a value, since in r²SCAN+rVV10 another valley at A, or a flat stretch of the band, lies within 0.05 eV of their edge, and the model leaves that out.", "Holes, at Γ: the conductivity mass is 0.29, and α uses ⟨√m⟩² = 0.28, over 2 bands. Summed over the polar modes, α is 0.48, and with a mean phonon of 23 meV the length √(ħ/2mω) is 24.4 Å. The polaron is bound by 10.9 meV, and its mass is 0.32. With the band's anisotropy, the coupling is taken to add to the polaron's mass as α = 0.54 would in a round band. By direction and band, the masses run from about 0.054 to 1.1 or more, so one mass stands for them only roughly.", "With so narrow a calculated gap, ε∞ and a light band's mass can be far off, and the polarons' values with them.", "The remaining notes are on the crystal's structure and ground state.", "Learned potentials relaxed some other structures of this formula and put them higher, and DFT didn't calculate them, so one may still be lower.", "At its size, the gap in r²SCAN+rVV10 is typically 20 to 40% too narrow, by our tests, and can be under half the real one."]}, "run_times": {"this_property": ["r²SCAN+rVV10 finite-difference Γ-point phonons with their ground state (5 atoms, 320 k-points): 3.5 min on 4 vCPUs (AMD EPYC 7R43).", "r²SCAN DFPT permittivity and Born charges with their ground state (5 atoms, 320 k-points, 845-point k-mesh for the density and further k-points of its own for the field's response): 3.6 min on 4 vCPUs (Intel Xeon Platinum 8259CL).", "r²SCAN+rVV10 single point with band energies, 3 runs (5 atoms, 196 k-points): from 7 s (bands at 9 k-points) to 11 s (bands at 56 k-points) on 4 vCPUs (AMD EPYC), summing to 25 s.", "Together these used 30 vCPU-minutes."]}}